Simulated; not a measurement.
{"formula": "Y4PSe2", "space_group": "R-3m", "property": "relaxed structure and formation energy", "method": {"name": "r²SCAN+rVV10", "program": "dft", "known_error": "On compounds with a large volume per atom in our tests, it missed measured formation enthalpies by 0.06 eV per atom and volumes by 1.7% on average. Its competing phases and elements may have used any of our builds. Put on one zero, their energies agreed within 0.13 meV per atom in nine of ten, but about one magnetic run in fifty ended in another state."}, "notes": ["A learned potential took the relaxation's first steps, and DFT finished it. No distortion of lower symmetry was looked for, except any that an order of spins or orbitals brings, so the crystal may be unstable against one.", "The hull is built from a list of measured and predicted phases of these elements, in the same method. Most of those were relaxed by a learned potential and then loosely by DFT, which in a few left the potential's cell as it was.", "In our tests the cohesive energies of 22 transition metals missed by 0.4 eV per atom on average, and a compound carries its elements' errors in proportion.", "The states at the Fermi level are averaged over about 0.1 eV.", "A label such as Y1 counts that element's sites, in the structure's order.", "The formation energy is relative to hcp Y (ferromagnetic in r²SCAN+rVV10, unlike the real metal; the moments lower that metal by about 40 meV per Y atom), black P (measured enthalpies usually start from red P or else from white P, which lies higher) and trigonal Se.", "Our list of phases has no other structure of this formula, so none was compared.", "r²SCAN+rVV10 can give a metal moments that are too large, or that the real one lacks, and can choose the wrong order."], "caution": "Some of these results are doubtful; see the notes after them.", "structure": {"cell": {"a": 3.947, "c": 39.36}, "sites": [["Y", "6c", 0, 0, 0.1311], ["Y", "6c", 0, 0, 0.2939], ["P", "3a", 0, 0, 0], ["Se", "6c", 0, 0, 0.4191]], "relaxed_in": "r²SCAN+rVV10", "before_relaxation": {"source": "a calculated one from the Alexandria database", "space_group": "R-3m", "cell": {"a": 3.968, "c": 39.617}, "sites": [["Y", "6c", 0, 0, 0.1312], ["Y", "6c", 0, 0, 0.2936], ["P", "3a", 0, 0, 0], ["Se", "6c", 0, 0, 0.4188]]}}, "values": {"formation_energy_eV_per_atom": -1.758, "energy_above_hull_meV_per_atom": 19, "cohesive_energy_eV_per_atom": 5.52, "band_gap_eV": 0.0, "states_at_fermi_level_per_eV_per_atom": 0.38, "unenhanced_sommerfeld_coefficient_mJ_per_K2_per_mol_of_atoms": 0.9, "density_g_per_cm3": 5.11, "volume_Å3_per_atom": 25.29, "magnetic_order": "antiferromagnetic", "kind_of_order_is_decided_in_this_method": false, "net_moment_μB_per_formula_unit": 0.0, "dimensions_of_bonding": 3, "is_polar": false, "nearest_neighbours_Å": {"Y–P": 2.76, "Y–Se": 2.9}, "neighbours": {"Y1": "3 Se at 2.90 Å and 3 Y at 3.61 Å", "Y2": "3 P at 2.76 Å and 3 Se at 2.92 Å [YP₃Se₃ octahedron, angles 85 to 92°]", "P": "6 Y at 2.76 Å", "Se": "6 Y (3 at 2.90 and 3 at 2.92 Å)"}, "lowest_mixture_of_other_formulas": [{"formula": "Y4PSe3", "space_group": "Cmmm", "share_of_atoms": 0.571, "formation_energy_eV_per_atom": -2.074, "structure_is_from": "Alexandria"}, {"formula": "Y2PSe", "space_group": "R-3m", "share_of_atoms": 0.286, "formation_energy_eV_per_atom": -2.07, "structure_is_by_analogy": true}, {"formula": "Y", "share_of_atoms": 0.143}], "energy_above_that_mixture_meV_per_atom": 19}, "notes_on_the_results": {"notes": ["Through its 3 Se, Y1 shares edges with 3 Y, and corners with 9 Y (Y–Se–Y 86 to 179°). Through its 3 P and 3 Se, Y2 shares edges with 12 Y, and corners with 6 Y (Y–P/Se–Y 179 to 180°).", "The magnetic order is undecided, since the lowest states are too close to rank with confidence."]}, "run_times": {"relaxation_and_ground_state": ["The learned potential PET-MAD, first guess at the structure, which DFT may not use (7 atoms): 16 s on 4 vCPUs (AMD EPYC).", "r²SCAN+rVV10 single point, 6 runs (7 atoms): from 6 s (196 k-points, light settings) to 15 s (196 k-points, spin-polarised, light settings) on 4 vCPUs (AMD EPYC), summing to 59 s.", "r²SCAN+rVV10 single point, 10 runs (spin-polarised): from 9 s (14 atoms, 100 k-points, light settings) to 46 s (28 atoms, 64 k-points, light settings) on 16 vCPUs, summing to 3.1 min.", "r²SCAN+rVV10 relaxation (7 atoms, 256 k-points, spin-polarised, 5 steps): 11 s on 16 vCPUs (AMD EPYC).", "r²SCAN+rVV10 single point with band energies (14 atoms, 361 k-points, bands at 72 k-points, spin-polarised): 35 s on 16 vCPUs (AMD EPYC).", "Together these used 67 vCPU-minutes."]}}